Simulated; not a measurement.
{"formula": "InTe", "space_group": "R-3m", "property": "doping limits", "method": {"name": "r²SCAN+rVV10 supercells of the charged native defects, at one k-point, corrected for their size, and set against HSE06's band edges", "program": "VASP 6.6.1, with our DFT code for the band edges and the permittivity, and pydefect 0.10.1 for the correction", "known_error": "Where two crystals' limits differed by 0.75 eV or more, the one with the lower value had reached the higher measured carrier density in 26 of 26 p-type pairs, mostly against three oxides, and 36 of 47 n-type ones, and in wide gaps the limits can be too hopeful by 0.7 eV or more."}, "notes": ["The limits are from vacancies of In and Te; the vacancy of a whole In₂ group; interstitial In and Te; the antisites In on Te and Te on In. Net charges are in brackets, with any spin. The elements' usual charges are no guide here, so each is taken with its electrons paired at growing charges of both signs, up to one that is too great for it, and beyond 4 only as far as its ions' full charges lead. Unpaired electrons are tried where one of those states has a level for them. A listed state needn't be the defect's stable one anywhere in the gap, and at a high charge may include carriers that the host traps beside it. A defect that rebuilds its bonds in a way that wasn't calculated may cost less, which would make a limit too hopeful. No group was calculated as an interstitial. The supercell has 48 atoms, and its images lie 12.7 Å apart. There, at one mean-value k-point, away from Γ, VASP relaxed 82 defect structures with PBEsol, and then, with r²SCAN+rVV10, each defect's best at each charge that it held. A relaxation stops, often at its first step in the second functional, once it is predicted to gain under 4 meV more in the first or 8 meV in the second, and that gain is counted. One that runs out of steps may have up to 50 meV left. The size correction (after Kumagai and Oba) uses a static permittivity of 8.7 to 11.7 by axis.", "A limit is the Fermi level at which the first of these native defects costs nothing, and says nothing of whether a dopant dissolves or is shallow.", "The remaining notes are on the crystal's structure and ground state.", "Without spin–orbit coupling, a narrow gap in r²SCAN+rVV10 of a compound of Sb, Te, Hg or Tl can be too wide as well as too narrow."], "values": {"host_band_gap_eV": 0.96, "p_type_limit_above_valence_band_eV": -0.8, "n_type_limit_below_conduction_band_eV": null, "growth_for_these_limits": "the best for each doping"}, "structure": {"cell": {"a": 4.317, "c": 26.71}, "sites": [["In", "6c", 0, 0, 0.052], ["Te", "6c", 0, 0, 0.2298]], "relaxed_in": "r²SCAN+rVV10", "starting_structure": "a calculated one from the Alexandria database"}, "ground_state": {"method": "r²SCAN+rVV10", "program": "our DFT code", "energy_above_hull_meV_per_atom": 0, "magnetic_order": "none"}, "notes_on_the_results": {"notes": ["Aligned by the mean electrostatic potential, HSE06's valence-band top lies 0.15 eV below r²SCAN+rVV10's, and its conduction-band bottom 0.21 eV above r²SCAN+rVV10's, whose gap is 0.59 eV with the supercell's settings. These values leave out spin–orbit coupling, which narrows the ground state's gap by 0.10 eV. The chemical potentials are bounded by the crystal's competing phases, calculated in our DFT code with r²SCAN+rVV10 at 0 K. Any lower form of its own formula is ignored.", "p-type limit: −0.80 eV, counted from the valence-band top into the gap, and so inside the band. Only with the Fermi level there would interstitial In (+) cost nothing. This is in the growth that favours p-type doping most, with chemical potentials, counted from the elements at 0 K, of −0.50 eV for In and −0.37 eV for Te, in equilibrium with solid In₇Te₁₀ from the Materials Project.", "In that growth, with the Fermi level at the valence-band top, the formation energies, in the order in which the donors would pin it, are 0.80 eV for interstitial In (+), 3.53 eV for In on Te (3+), 2.90 eV for In on Te (2+, spin 1/2), 3.13 eV for interstitial Te (2+), 2.23 eV for Te on In (+), 2.68 eV for interstitial Te (+, spin 1/2) and 2.72 eV for In on Te (+). Where a defect costs more at a greater charge, by these energies it never takes that charge with the Fermi level in the gap. Interstitial In (+) has 6 Te at 3.12 to 3.15 Å.", "n-type limit: not settled, since the whole cell rearranged around one form of interstitial In (3−) and Te on In (5−), which might pin first. The structures that did settle put it at −0.32 eV or more, counted from the conduction-band bottom into the gap. Only with the Fermi level at that value would the In vacancy (3−) cost nothing. This is with chemical potentials, counted from the elements at 0 K, of −0.03 eV for In and −0.84 eV for Te, in equilibrium with solid In₄Te₃ from the Materials Project.", "In that growth, with the Fermi level at the conduction-band bottom, the formation energies, in the order in which the acceptors would pin it, are 0.96 eV for the In vacancy (3−), 0.67 eV for the Te vacancy (2−), 1.09 eV for In on Te (3−), 0.73 eV for the In vacancy (2−, spin 1/2), 1.27 eV for the Te vacancy (3−, spin 1/2), 0.89 eV for In on Te (2−, spin 1/2), 1.86 eV for the Te vacancy (4−), 2.05 eV for the In₂ vacancy (4−), 0.57 eV for the In vacancy (−), 1.82 eV for Te on In (3−), 0.83 eV for In on Te (−), 3.40 eV for interstitial Te (4−), 2.73 eV for interstitial Te (3−, spin 1/2), 2.84 eV for interstitial In (3−), 2.01 eV for Te on In (2−, spin 1/2), 1.01 eV for the Te vacancy (−, spin 1/2), 2.55 eV for interstitial In (2−, spin 1/2), 2.83 eV for interstitial Te (2−), 2.02 eV for interstitial In (−), 2.21 eV for Te on In (−) and 2.85 eV for interstitial Te (−, spin 1/2). Where a defect costs more at a greater charge, by these energies it never takes that charge with the Fermi level in the gap. Around the In vacancy (3−), one In atom nearby moves 1.4 Å, to lie between two empty sites, and then has 6 Te at 3.49 to 3.54 Å.", "The In vacancy (+), the Te vacancy (2+), the Te vacancy (+), the In₂ vacancy (2+), the In₂ vacancy (+), interstitial In (3+), interstitial In (2+), interstitial Te (4+), interstitial Te (3+), In on Te (5+), In on Te (4+), Te on In (3+), Te on In (2+) and the In₂ vacancy (2−) are left out, since each doesn't hold that charge here, and takes electrons from the valence band or from distant atoms. The In₂ vacancy (6−) and the In₂ vacancy (5−) are left out, since each doesn't hold that charge here, and gives electrons to the conduction band or to distant atoms. Whether a defect holds a charge was tested only in PBEsol or r²SCAN, so a state that is left out might be held with the Fermi level between r²SCAN's band edge and HSE06's. The p-type limit lies beyond r²SCAN's own band edge, so such a state could pin the Fermi level sooner. A hole or an electron in a wide orbital that is made of a band's own states is taken to move with that band's edge from r²SCAN to HSE06. The formation energies above include that change, which is 0.31 eV for interstitial Te (2+), 0.31 eV for In on Te (+), 0.31 eV for In on Te (3+), 0.15 eV for In on Te (2+, spin 1/2) and 0.21 eV for interstitial In (2−, spin 1/2). Far inside a band, a charge state that wasn't calculated can form first. So may one that the defect doesn't hold at the band's edge. Such a limit can therefore be too hopeful, by up to about 1 eV."]}, "run_times": {"this_property": ["Our DFT code, r²SCAN single point, 2 runs (4 atoms): 5 s (81 k-points) and 7 s (338 k-points) on 4 vCPUs (AMD EPYC).", "Our DFT code, r²SCAN single point with band energies, 2 runs (4 atoms, 196 k-points): 7 s (bands at 9 k-points) and 9 s (bands at 88 k-points) on 4 vCPUs (AMD EPYC).", "Our DFT code, HSE06 single point with band energies (4 atoms, 100 k-points, bands at 2 k-points): 6.8 min on 16 vCPUs (AMD EPYC).", "Our DFT code, r²SCAN single point with band energies (4 atoms, 196 k-points, bands at 4 k-points): 7 s on 4 vCPUs (AMD EPYC).", "Our DFT code, r²SCAN DFPT Γ-point phonons, permittivity and Born charges with their ground state (4 atoms, 338 k-points, further k-points of its own for the field's response): 43 s on 16 vCPUs (AMD EPYC).", "pydefect, finite-size charge corrections, 113 runs: 1 to 4 s each on 4 vCPUs, summing to 4.2 min.", "Its runs, timed or not, include those on the perfect crystal, and any on an element, but not those behind its hull of competing phases."]}}